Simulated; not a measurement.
{"site": "one of the stack's own In–O bonds", "place": "0.2 Å into the amorphous SiO₂ from interface 2, amorphous InGaZnO₄ over amorphous SiO₂", "stack": "amorphous SiO₂ on amorphous InGaZnO₄ (model 2)", "series": ["the reactions of one bond (at In22–O83, one of the stack's own In–O bonds) in a stack of amorphous SiO₂ on amorphous InGaZnO₄ (model 2), by the reagent", "the step X–Y + H₂O → X–OH + H–Y (X and Y are the bond's own atoms), at the bonds of one interface in a stack of amorphous SiO₂ on amorphous InGaZnO₄ (model 2), at interface 2, amorphous InGaZnO₄ over amorphous SiO₂"], "model": "The clean cell has 245 atoms and is 11.0 × 11.0 Å in the plane. It repeats 14 Å of amorphous InGaZnO₄ and 13 Å of amorphous SiO₂, with no vacuum. The periodic stack has 14 Å of amorphous InGaZnO₄ and 13 Å of amorphous SiO₂, with two abrupt interfaces and no hydrogen. Both glasses were melted and quenched together, with walls to keep their cations from mixing, on the learned potential NEP89, and then annealed on the learned potential PET-MAD, while a restraint kept the layers from polarising along the normal. This one was chosen from 8 that r²SCAN relaxed, by their energies, gaps, built-in fields and odd coordinations. r²SCAN aged it by keeping whichever of 280 local disturbances lowered it, and relaxed its atoms and its period at a fixed area. It is one model of many possible local structures.", "method": "Plane-wave PAW DFT in our DFT code, with waves that fade out about a cutoff of 510 eV and end at 561, the one k-point (¼, ¼, ¼) and 0.01 eV of Gaussian smearing. A model of springs sketched routes for this step, with its possible partners and the sides from which they meet. PET-MAD and another learned potential followed those, and proposed 4 routes. The meta-GGA r²SCAN took a single point at each one's top, and relaxed the ends of each, with all atoms free in a fixed lattice. It ran a climbing-image nudged elastic band of five inner images on 1 of them. That path dipped under an end, so it was run again from the dip. The screened hybrid HSE06 then relaxed that route's ends and band again. The values in the double range-separated hybrid HISS are single points on HSE06's structures. The values in r²SCAN+rVV10 and the GGA RPBE are single points on r²SCAN's structures. The periodic images of each stage's fitted dipole are removed by this study's own model of layered dielectrics. Every functional's start, top and end were solved with a search for lower electronic states. This is one step at one site of one model, and another mechanism can be lower. The energies have no vibrations, tunnelling or temperature.", "known_errors": "Against 10 measured activation energies of H₂'s reaction with dangling bonds and of the H's loss, with zero-point terms, HSE06 was 0.35 eV off on average (16% of their size). That missed our marks, but beat predicting no change between like cases. The others' mean misses were: HISS 0.36 eV (17%), r²SCAN 0.39 eV (18%). At the Si and Ge of a channel, its barriers counted from H₂ in the gas were on average 0.33 eV too low (21%), and its energies to free an H atom 0.48 eV too high (18%). Some of the measured barriers count from H₂ dissolved in the oxide, which could move that first error by 0.1 eV (6%) either way. Those are all in Si, SiGe, SiC or SiO₂, and no other material's, passivant's or step's energy was checked. In 162 cases drawn at random, a wider search from another seed found a top over 0.1 eV lower in r²SCAN for 11, by up to 1.05 eV (65% of its barrier). In 124 cases, VASP's r²SCAN barrier on the same structures differed by 0.01 eV on average (0.9%).", "notes": ["In HSE06 and r²SCAN the step between the relaxed ends differs from its name, as Si142–O246 also forms.", "In r²SCAN another route's start, with the reactants placed otherwise, lies 0.81 eV under this one's, so the barrier from there is that much higher."], "conventions": "The reaction energy is the end's less the start's. Each is this route's own local minimum, with the reactants or the products side by side, and their lowest form can lie well under it. Atoms keep their numbers in the clean stack, but for added ones and the site's own H, which follow those, and z runs across the layers. Each near atom is given in one periodic image, so a bond may cross the cell's edge. An IAO charge is an atom's charge in our DFT code's intrinsic atomic orbitals.", "bonds_in_HSE06": {"broken": ["O246–H248"], "formed": ["O83–H248", "Si142–O246"]}, "reverse_barrier_eV": {"HSE06": 0.5, "HISS": 0.56, "r²SCAN": 0.53, "r²SCAN+rVV10": 0.55, "RPBE": 0.37}, "eV over the neutral site alone and H₂O in the gas": {"start": {"HSE06": 0.2, "HISS": 0.2, "r²SCAN": 0.03, "r²SCAN+rVV10": -0.15, "RPBE": 0.65}, "top": {"HSE06": 0.95, "HISS": 0.97, "r²SCAN": 0.76, "r²SCAN+rVV10": 0.57, "RPBE": 1.44}, "end": {"HSE06": 0.45, "HISS": 0.41, "r²SCAN": 0.24, "r²SCAN+rVV10": 0.02, "RPBE": 1.07}}, "agreement_of_the_functionals": {"spread_of_the_barrier": "0.07 eV, or 9% of HSE06's barrier", "all_give_the_reaction_energy_one_sign": true}, "paths": {"HSE06": {"distance_along_it_angstrom": [0.0, 0.7, 1.37, 2.06, 2.79, 3.41, 4.17], "uncorrected_energy_eV": [0.0, 0.06, 0.36, 0.74, 0.42, 0.28, 0.24], "lengths_angstrom": {"In22–O83": [3.55, 3.79, 3.89, 3.89, 3.93, 3.99, 4.01], "In22–O246": [2.19, 2.16, 2.11, 2.12, 2.25, 2.26, 2.26], "O83–H248": [1.51, 1.51, 1.35, 1.0, 0.97, 0.97, 0.98], "Si142–O246": [3.36, 3.15, 2.7, 2.34, 1.83, 1.78, 1.77], "O246–H248": [0.99, 1.0, 1.06, 1.58, 2.05, 2.3, 2.35]}}, "r²SCAN": {"distance_along_it_angstrom": [0.0, 0.67, 1.25, 2.09, 2.79, 3.48, 4.12], "uncorrected_energy_eV": [0.0, 0.05, 0.22, 0.73, 0.41, 0.23, 0.2], "lengths_angstrom": {"In22–O83": [3.55, 3.76, 3.91, 3.9, 3.94, 4.01, 4.02], "O83–H248": [1.52, 1.52, 1.49, 1.01, 0.97, 0.98, 0.99], "Si142–O246": [3.36, 3.18, 2.79, 2.35, 1.86, 1.78, 1.77], "O246–H248": [1.0, 1.0, 1.01, 1.58, 2.02, 2.35, 2.37]}}}, "hydrogen's_vibrations_in_r²SCAN": {"moving_atoms_with_all_others_held": ["H248"], "harmonic_modes_per_cm": {"start": [906, 1241, 2976], "top": [656, 1276, 2879], "end": [814, 1183, 3229]}, "note": "The top's unstable mode needs atoms that are held here, so it isn't among these, and the top's zero-point term keeps a mode too many.", "zero_point_energy_to_add_eV": {"barrier": {"H": -0.019, "D": -0.014}, "reverse_barrier": {"H": -0.026, "D": -0.018}, "reaction_energy": {"H": 0.006, "D": 0.005}}}, "electrons_in_HSE06": {"gap of amorphous InGaZnO₄, eV": 2.62, "start": {"iao_charges": {"O246": -0.7, "H247": 0.42, "H248": 0.38, "In22": 1.25, "O83": -0.88}}, "top": {"iao_charges": {"O246": -0.83, "H247": 0.41, "H248": 0.4, "In22": 1.24, "O83": -0.76}}, "end": {"iao_charges": {"O246": -0.81, "H247": 0.41, "H248": 0.4, "In22": 1.25, "O83": -0.75}}}, "ends_in_HSE06": {"start": [{"atom": "O246", "bonds_angstrom": {"H247": 0.975, "H248": 0.994, "In22": 2.191}, "bond_angles_degrees": [94.9, 112.6, 113.9]}, {"atom": "H247", "bonds_angstrom": {"O246": 0.975}}, {"atom": "H248", "bonds_angstrom": {"O246": 0.994}}, {"atom": "In22", "bonds_angstrom": {"O227": 2.102, "O206": 2.137, "O209": 2.185, "O246": 2.191, "O92": 2.314}}, {"atom": "O83", "bonds_angstrom": {"Si142": 1.591, "Ga9": 1.853}, "bond_angles_degrees": [134.1]}], "end": [{"atom": "O246", "bonds_angstrom": {"H247": 0.972, "Si142": 1.771, "In22": 2.259}, "bond_angles_degrees": [90.1, 118.0, 141.3]}, {"atom": "H247", "bonds_angstrom": {"O246": 0.972}}, {"atom": "H248", "bonds_angstrom": {"O83": 0.98}}, {"atom": "In22", "bonds_angstrom": {"O227": 2.106, "O206": 2.129, "O209": 2.18, "O246": 2.259, "O92": 2.289, "O81": 2.374}}, {"atom": "O83", "bonds_angstrom": {"H248": 0.98, "Si142": 1.739, "Ga9": 1.954}, "bond_angles_degrees": [106.5, 107.4, 114.1]}]}, "near_atoms_in_HSE06_angstrom": {"start": {"H248": [-0.63, -0.42, -0.39], "O83": [-0.12, 0.67, 0.53], "O246": [-1.06, -1.28, -0.63], "Si142": [-0.9, 1.99, 0.1], "O103": [1.07, -1.63, 1.08], "Ga9": [0.23, -0.14, 2.15], "H247": [-1.72, -1.21, -1.34], "O67": [1.88, -0.95, -1.39], "O64": [-0.87, 2.07, -1.52], "Si166": [1.6, -2.14, -0.35], "O176": [-2.37, 2.2, 0.7], "In22": [-2.49, -1.94, 0.9], "O61": [0.05, 3.21, 0.74], "O81": [-0.87, -1.5, 2.83], "Si165": [2.09, -0.08, -2.7], "O189": [-0.68, 1.17, 3.24], "O108": [0.74, -3.33, -1.04], "O211": [2.46, 1.39, -2.17], "O121": [1.93, 0.26, 2.89], "O92": [-1.01, -3.72, 0.91], "O206": [-3.36, -1.84, -1.05], "Zn41": [0.01, 2.92, 2.89], "O209": [-3.52, -0.32, 1.93], "O117": [-3.12, 1.5, -2.76], "O227": [-3.65, -3.06, 2.25], "O229": [-3.53, -0.82, -3.95], "Si175": [-4.89, -2.04, -1.41], "O198": [-5.44, -2.35, 0.09]}, "top, those over 0.1 Å from the start": {"H248": [0.0, 0.0, 0.0], "O83": [0.31, 0.79, 0.54], "O246": [-1.51, -0.38, -0.27], "Si142": [-0.9, 1.85, 0.06], "Ga9": [0.3, -0.16, 2.26], "H247": [-1.89, -0.63, -1.12], "O64": [-0.82, 1.98, -1.55], "O176": [-2.32, 2.09, 0.76], "In22": [-2.53, -1.85, 0.87], "O206": [-3.28, -2.09, -1.09], "O209": [-3.6, -0.29, 1.99], "Si175": [-4.83, -2.11, -1.42]}, "end, those over 0.1 Å from the start": {"H248": [0.87, 0.26, -0.09], "O83": [0.55, 0.88, 0.6], "O246": [-1.44, -0.13, -0.12], "Si142": [-0.95, 1.56, 0.04], "O103": [1.15, -1.67, 1.14], "Ga9": [0.38, -0.18, 2.24], "H247": [-1.98, -0.38, -0.89], "O67": [1.64, -0.78, -1.26], "O64": [-0.77, 1.88, -1.56], "Si166": [1.69, -2.09, -0.31], "O176": [-2.32, 2.06, 0.75], "In22": [-2.38, -1.82, 1.06], "O61": [-0.11, 3.14, 0.69], "O189": [-0.62, 1.16, 3.15], "O108": [0.87, -3.3, -0.99], "O121": [2.04, 0.18, 3.0], "O92": [-0.95, -3.6, 0.87], "O206": [-3.08, -1.91, -0.94], "Zn41": [0.02, 2.94, 2.74], "O209": [-3.55, -0.26, 2.04], "O227": [-3.53, -2.97, 2.39], "Si175": [-4.62, -2.08, -1.31], "O198": [-5.22, -2.48, 0.16]}}, "other_routes_in_r²SCAN": ["Its end relaxed to the start's bonds, or most of the way."], "run_times": ["r²SCAN relaxation in our DFT code (245 atoms): 64 s on 16 vCPUs (AMD EPYC).", "r²SCAN single point with a search for lower states in our DFT code, 4 runs (245 to 248 atoms): 119 to 207 s each on 16 vCPUs (AMD EPYC).", "sketches of the reaction's routes from a model of springs: 5 s on 2 vCPUs (AMD EPYC).", "searches for saddles and their ends with a learned potential, and not DFT (248 atoms): 67 s on one shared H100.", "r²SCAN single point in our DFT code, 4 runs (248 atoms): 49 to 68 s each on 16 vCPUs (AMD EPYC, Intel Xeon).", "r²SCAN relaxation of a reaction's end in our DFT code, 10 runs (248 atoms): 150 to 330 s each on 16 vCPUs (AMD EPYC, Intel Xeon).", "search of the reaction's routes with the learned potential PET-MAD (248 atoms): 1,671 s on 16 vCPUs (AMD EPYC).", "r²SCAN elastic band in our DFT code, 2 runs (248 atoms): 1,040 to 1,136 s each on 16 vCPUs (AMD EPYC).", "HSE06 relaxation in our DFT code (245 atoms): 499 s on 16 vCPUs (AMD EPYC).", "HSE06 single point with a search for lower states in our DFT code, 3 runs (245 to 248 atoms): 36 to 49 s each on one H200.", "HSE06 relaxation of a reaction's end in our DFT code, 2 runs (248 atoms): 20 to 23 s each on one H200.", "HSE06 elastic band in our DFT code (248 atoms): 85 s on one H200.", "HSE06 single point with a search for lower states in our DFT code (248 atoms): 40 s on one H100.", "HISS single point with a search for lower states in our DFT code (248 atoms): 59 s on one H100.", "HISS single point with a search for lower states in our DFT code, 3 runs (245 to 248 atoms): 61 to 70 s each on one H200.", "RPBE single point with a search for lower states in our DFT code, 4 runs (245 to 248 atoms): 85 to 287 s each on 16 vCPUs (AMD EPYC, Intel Xeon).", "r²SCAN+rVV10 single point with a search for lower states in our DFT code, 4 runs (245 to 248 atoms): 113 to 267 s each on 16 vCPUs (AMD EPYC).", "r²SCAN displacements of hydrogen in our DFT code, 3 runs (248 atoms): 242 to 277 s each on 16 vCPUs (AMD EPYC)."]}